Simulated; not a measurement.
{"formula": "Ba2(CN2)F2", "space_group": "P-3m1", "property": "dielectric response", "method": {"name": "r²SCAN perturbation theory, at 0 K", "program": "dft", "known_error": "In our tests against measurements, in r²SCAN, electronic permittivities of main-group and closed-shell compounds were typically 4% too high (65 crystals), and static ones under 20 were 4% off (85, mostly measured at room temperature)."}, "notes": ["The indices and the reflectance, at normal incidence, hold well below the gap and above the vibrations, and the polarisability is by Clausius and Mossotti's relation. A single permittivity is a mean over directions, and the single index and the reflectance follow from the mean electronic permittivity. The principal indices are listed lowest first, and the birefringence is their spread.", "Tensors have x along a and y in the plane of a and b, and a Born tensor is that of the atom at its site's listed position, with a row for each direction of the field.", "The listed frequencies are harmonic, at Γ and transverse, with each degenerate set given once. Stability away from Γ wasn't calculated.", "The remaining notes are on the crystal's structure and ground state.", "The gap in r²SCAN is typically 20 to 30% too narrow, by our tests."], "values": {"static_permittivity": 7.8, "electronic_permittivity": 2.65, "ionic_permittivity": 5.15, "refractive_index": 1.63, "principal_refractive_indices": [1.568, 1.568, 1.742], "birefringence": 0.173, "reflectance_below_the_gap": 0.057, "electronic_polarisability_Å3_per_formula_unit": 12.0, "static_permittivity_tensor": [[7.42, 0, 0], [0, 7.42, 0], [0, 0, 8.56]], "electronic_permittivity_tensor": [[2.46, 0, 0], [0, 2.46, 0], [0, 0, 3.03]], "born_charges_e": [{"site": "Ba", "mean": 2.65, "tensor": [[2.62, 0, 0], [0, 2.62, 0], [0, 0, 2.72]]}, {"site": "C", "mean": 1.09, "tensor": [[-0.32, 0, 0], [0, -0.32, 0], [0, 0, 3.91]]}, {"site": "N", "mean": -1.74, "tensor": [[-1.16, 0, 0], [0, -1.16, 0], [0, 0, -2.92]]}, {"site": "F", "mean": -1.45, "tensor": [[-1.3, 0, 0], [0, -1.3, 0], [0, 0, -1.75]]}], "infrared_active_frequencies_cm-1": [174, 177, 202, 258, 658, 2084], "permittivity_that_each_adds": [1.42, 3.21, 0.08, 0.36, 0.02, 0.06], "other_optical_frequencies_cm-1": [49, 142, 190, 229, 240, 1289], "highest_polar_longitudinal_frequency_cm-1": 2149}, "structure": {"cell": {"a": 4.349, "c": 8.614}, "sites": [["Ba", "2d", "1/3", "2/3", 0.2908], ["C", "1a", 0, 0, 0], ["N", "2c", 0, 0, 0.143], ["F", "2d", "1/3", "2/3", 0.5984]], "relaxed_in": "r²SCAN", "starting_structure": "a calculated one, made by putting other elements into a structure from the Materials Project or the Crystallography Open Database and relaxing it with the learned potential PET-OMat"}, "ground_state": {"method": "r²SCAN", "program": "dft", "energy_above_hull_meV_per_atom": 6, "magnetic_order": "none"}, "notes_on_the_results": {"notes": ["Of the 5.15 that the ions add to the mean permittivity, 3.21 comes from the vibration at 177 cm⁻¹ (kinetic energy 37% N, 25% F, 22% Ba and 17% C) and 1.42 from that at 174 cm⁻¹ (49% N, 20% C, 20% Ba and 12% F). The polar vibrations' mean frequency, weighted by what each adds and taken over inverse squares, is 181 cm⁻¹.", "The lowest optical vibration's kinetic energy is 85% Ba and 11% N, and the highest one's 70% C and 30% N.", "The structure's symmetry forbids piezoelectricity."]}, "run_times": {"this_property": ["r²SCAN DFPT Γ-point phonons, permittivity and Born charges with their ground state (7 atoms, 81 k-points, further k-points of its own for the field's response): 13 s on 16 vCPUs (AMD EPYC)."]}}